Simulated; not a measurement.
{"formula": "LiBr", "space_group": "Fm-3m", "property": "the electronic and static permittivities, Born charges and optical vibrations at Γ", "method": {"name": "the dielectric response, starting from the crystal as relaxed in r²SCAN+rVV10", "program": "our DFT code", "run_in": "r²SCAN+rVV10", "as_run": ["Our DFT code calculated the response to a field by perturbation theory in r²SCAN, and the vibrations at Γ from displacements in r²SCAN+rVV10, for the relaxed crystal."], "by_quantity": ["birefringence: r²SCAN, of the electrons alone, at long wavelengths; in size", "electronic permittivity: r²SCAN", "refractive index: r²SCAN, of the electrons alone, at long wavelengths"], "in_general": "Perturbation theory gives the electronic permittivity and, except in most magnets, the Born charges. Where it can't take the ground state's functional, another stands in. Harmonic vibrations give the ions' part. Against measurements, r²SCAN's electronic permittivity was typically 5% off (HSE06's 2%), at worst 31% high or 66% low, and the top frequency 3%. Across 120 crystals, r²SCAN's static permittivity was typically 4% off below 20, and 21% above. Our DFT code gives the electrons' response and force constants. A repeat uses VASP. Our own scripts take slopes where runs give only forces or Berry phases, impose symmetry and sum rules, find the modes, and apply Gonze and Lee's formulas."}, "notes": ["Our DFT code calculated the response to a field by perturbation theory in r²SCAN, and the vibrations at Γ from displacements in r²SCAN+rVV10, for the relaxed crystal."], "values": {"electronic_permittivity": "3.25 (in r²SCAN)", "static_permittivity": 12.4, "refractive_index": "1.803 (in r²SCAN)", "birefringence": "0 (in r²SCAN)", "lowest_optical_vibration_at_Γ_in_cm⁻¹": 176, "highest_vibration_at_Γ_without_the_longitudinal_shift_in_cm⁻¹": 176, "highest_vibration_at_Γ_with_the_longitudinal_shift_in_cm⁻¹": 344}, "structure": {"cell": {"a": 5.438}, "sites": [["Li", "4a", 0, 0, 0], ["Br", "4b", 0.5, 0.5, 0.5]], "relaxed_in": "r²SCAN+rVV10", "starting_structure": "a measured one from the Crystallography Open Database"}, "notes_on_the_results": {"notes": ["Electronic permittivity ε∞, with the ions held: 3.25. Well below the gap and above the vibrations, the mean gives a refractive index of 1.803.", "Born charges in e, as means over directions: Li +1.22, Br −1.22.", "Static permittivity, with the ions free and the cell held: 12.4. The ions' part comes from the vibration at 176 cm⁻¹, whose kinetic energy is 92% Li.", "Optical vibrations at Γ, without the longitudinal shift, in cm⁻¹: 176* (×3). Those marked * are infrared-active. With the field that a long polar wave brings, the highest frequency in any direction is 344 cm⁻¹."]}, "run_times": {"this_calculation": ["Our DFT code, r²SCAN+rVV10 finite-difference Γ-point phonons with their ground state (2 atoms, 6×6×6 k-mesh): 38 s on 4 vCPUs (Intel Xeon).", "Our DFT code, r²SCAN DFPT permittivity and Born charges with their ground state (2 atoms, 6×6×6 k-mesh, 6×6×6 k-mesh for the field's response in a reduced basis): 9 s on 4 vCPUs (Intel Xeon).", "Together these used 3.1 vCPU-minutes."]}}